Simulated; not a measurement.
{"formula": "Ti", "space_group": "P6_3/mmc", "property": "the elastic constants, and the bulk, shear and Young's moduli", "method": {"name": "small strains, starting from the crystal as relaxed in OFR2", "program": "VASP 6.6.1", "run_in": "OFR2", "as_run": ["VASP strained the relaxed crystal, in OFR2."], "in_general": "The cell is strained slightly along each independent direction, its atoms are relaxed, and the elastic constants are read from the stresses, in the ground state's own method and magnetic order. The moduli are Hill's means for a dense polycrystal at 0 K. They say how a perfect crystal gives at first, and nothing of when it yields or breaks. Our DFT code, VASP or ABINIT gives the forces and stresses, and our own scripts fit the constants to them. Outside our DFT code they also relax the atoms, and they correct VASP's stress for its cutoff."}, "notes": ["VASP strained the relaxed crystal, in OFR2."], "structure": {"cell": {"a": 2.917, "c": 4.619}, "sites": [["Ti", "2c", "1/3", "2/3", 0.25]], "relaxed_in": "OFR2", "starting_structure": "a measured one from the Crystallography Open Database"}, "values": {"bulk_modulus_in_GPa": 121, "shear_modulus_in_GPa": 56, "Young's_modulus_in_GPa": 146}, "notes_on_the_results": {"notes": ["Elastic constants in GPa (atoms relaxed under strains of about 2%, x along a and y in the plane of a and b): C₁₁ = 198, C₁₂ = 87.2, C₁₃ = 78.4, C₃₃ = 208, C₄₄ = 52.9.", "A polycrystal, by Hill's mean: bulk modulus 121 GPa, shear modulus 56.0 GPa, Young's modulus 146 GPa, Poisson's ratio 0.30."]}, "run_times": {"this_calculation": ["The learned potential PET-OMat, finite-difference Hessian to precondition DFT's relaxation, 4 runs (2 atoms): 1 to 11 s each on 4 vCPUs (AMD EPYC), summing to 23 s.", "VASP, OFR2 relaxation in a fixed cell for the elastic constants, 2 runs (2 atoms, 14,112 k-points, 1 step): 83 s to 1.7 min each on 16 vCPUs (AMD EPYC).", "VASP, OFR2 relaxation in a fixed cell for the elastic constants, 2 runs (2 atoms, 14,112 k-points): 8.4 min (3 steps) and 14 min (4 steps) on 32 vCPUs (AMD EPYC).", "Together these used 13 vCPU-hours."]}}